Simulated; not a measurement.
{"formula": "Y2Pd3Ga5", "space_group": "Ibam", "property": "orbital make-up of the electronic states", "method": {"name": "r²SCAN, with Löwdin's projections of the states", "program": "our DFT code", "known_error": "In our tests on 61 crystals, our DFT code and VASP agreed within 0.05 eV on a centre and 1 point on a share nine times in ten, but another choice of orbitals often changes a share by 10 to 60% of itself, and typically moves a centre by 0.1 eV, or by 0.3 for an early metal's d and 0.7 for a metal's p."}, "notes": ["Our DFT code projects the states on free atoms' orbitals, made orthogonal by Löwdin's method, and our own script averages over energy, so counts and shares are approximate.", "A shell's centre is the mean energy of the middle 80% of its filled states, over all its element's atoms, and its marks are the means around their 10% and 90% points. Its count includes its share of the bonds, so a formally empty shell has one too.", "Energies are from the Fermi level, and states are counted down to −12 eV, or −17 for Y 4d, Ga 4s and Ga 4p. A shell may have gaps between its marks, so its centre is a mean and needn't be a level. Weight in a distant band can pull a mark far out, and the centre too.", "Densities of states are of both spins, and are converged to about 5%, except beside narrow peaks and in dips. Those at the Fermi level are averaged over about 0.1 eV, so beside a steep edge they take in its tail.", "The rest of the states lies in shells that aren't named, such as most elements' outer s, or in no orbital, as between the atoms. Most metals' empty p shells aren't projected on, so their neighbours' counts and shares take in part of that weight.", "The d shell of Y is wide enough to take in part of the neighbours' states, so its weight in the filled states and at the Fermi level can be too high."], "structure": {"cell": {"a": 10.124, "b": 12.653, "c": 5.684}, "sites": [["Y", "8j", 0.2266, 0.3609, 0], ["Pd", "4a", 0, 0, 0.25], ["Pd", "8j", 0.0952, 0.6444, 0], ["Ga", "4b", 0.5, 0, 0.25], ["Ga", "8g", 0, 0.2086, 0.25], ["Ga", "8j", 0.168, 0.0982, 0]], "relaxed_in": "r²SCAN", "starting_structure": "a calculated one from the Alexandria database"}, "values": {"filled_shells": {"Y 4d": {"electrons_per_atom": 2.0, "centre_eV": -2.42, "lower_mark_eV": -6.8, "upper_mark_eV": -0.3}, "Pd 4d": {"electrons_per_atom": 9.2, "centre_eV": -3.74, "lower_mark_eV": -5.1, "upper_mark_eV": -2.2}, "Ga 4s": {"electrons_per_atom": 1.1, "centre_eV": -6.8, "lower_mark_eV": -9.5, "upper_mark_eV": -2.2}, "Ga 4p": {"electrons_per_atom": 2.2, "centre_eV": -3.18, "lower_mark_eV": -7.3, "upper_mark_eV": -0.6}}, "states_at_the_fermi_level_per_eV_per_atom": 0.45, "mean_states_per_eV_per_atom_in_ranges_from_the_fermi_level": {"−1.5 to 0 eV": 0.46, "−0.3 to 0 eV": 0.46, "0 to 0.3 eV": 0.4, "0 to 1.5 eV": 0.34}, "shares_at_the_fermi_level_percent": {"Ga 4p": 41, "Y 4d": 32, "Pd 4d": 19, "Ga 4s": 4, "the rest": 4}, "states_at_the_fermi_level_per_eV_per_atom_of_its_element": {"Y 4d": 0.71, "Pd 4d": 0.29, "Ga 4s": 0.033, "Ga 4p": 0.37}}, "ground_state": {"method": "r²SCAN", "program": "our DFT code", "energy_above_hull_meV_per_atom": 0, "magnetic_order": "none"}, "notes_on_the_results": {"notes": ["Within 1.5 eV of the Fermi level the density of states, per eV and atom and averaged over about 0.1 eV, is highest (0.64) at the lower end of that range. Within 1.5 eV of the Fermi level it is lowest (0.25) at +1.20 eV."]}, "run_times": {"this_property": ["Our DFT code, r²SCAN single point with density of states (20 atoms, 7×7×7 k-mesh, 13×13×13 k-mesh for the density of states): 4.0 min on 16 vCPUs (Intel Xeon)."]}}